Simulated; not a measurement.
{"formula": "Al2SiO4F2", "space_group": "Pnma", "property": "band gap under pressure", "method": {"name": "r²SCAN, from cells of slightly less and more volume with the shape and atoms relaxed, at 0 K", "program": "dft", "known_error": "In our tests of r²SCAN on nine mostly stiff crystals without moments, the gap's dE/d ln V was on average 1.0 eV from the measured one and its dE/dP 7 meV per GPa, though a soft crystal's error per GPa can be many times that."}, "notes": ["The remaining notes are on the crystal's structure and ground state.", "The gap in r²SCAN is typically 20 to 30% too narrow, by our tests."], "values": {"gap_slope_with_pressure_meV_per_GPa": 57.0, "gap_slope_with_log_volume_eV": -9.32, "least_direct_gap_slope_with_log_volume_eV": -9.32, "hydrostatic_bulk_modulus_GPa": 164}, "measured": ["Measured: bulk modulus 170.1 GPa (topaz, single crystal, 293 K, Reuss value from single-crystal elastic constants)."], "structure": {"cell": {"a": 8.796, "b": 8.392, "c": 4.652}, "sites": [["Al", "8d", 0.1306, 0.0829, 0.0966], ["Si", "4c", 0.4402, 0.25, 0.8976], ["O", "4c", 0.0317, 0.25, 0.296], ["O", "4c", 0.2559, 0.25, 0.9578], ["O", "8d", 0.0108, 0.5922, 0.2107], ["F", "8d", 0.2476, 0.5569, 0.9023]], "relaxed_in": "r²SCAN", "starting_structure": "a measured one from the Crystallography Open Database"}, "ground_state": {"method": "r²SCAN", "program": "dft", "energy_above_hull_meV_per_atom": 0, "band_gap_eV": 6.93, "magnetic_order": "none"}, "notes_on_the_results": {"notes": ["With 2% less and more volume (steps of 0.02 in ln V), and the shape and atoms relaxed, the pressure changes by +3.37 and −3.17 GPa, which is a bulk modulus of 164 GPa. Each 1% of volume changes a by 0.25%, b by 0.38% and c by 0.36%.", "The r²SCAN gap changes by +185 meV when squeezed and by −188 meV when stretched, so dE/d ln V is −9.32 eV and dE/dP is 57.0 meV per GPa.", "The gap stays direct, so the least direct gap has nearly the same slope."]}, "run_times": {"this_property": ["r²SCAN relaxation in a fixed cell, 6 runs (36 atoms, 108 k-points): from 11 s (1 step) to 28 s (5 steps) on 16 vCPUs (AMD EPYC), summing to 2.0 min.", "r²SCAN single point with band energies, 3 runs (36 atoms, 45 k-points): from 9 s to 12 s (both of those: bands at 39 k-points) on 16 vCPUs, summing to 30 s.", "Together these used 40 vCPU-minutes."]}}